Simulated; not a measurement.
{"what": "The least recoil energy that knocks In off a surface, as in sputtering and in the ion step of plasma atomic layer etching", "surface": "bare amorphous InGaZnO₄, then modified (added HF: 7 in the cell, or 6.0 per nm²)", "kick": "It's given to the In atom, along the outward normal.", "series": "Other records change the material, its ending, the modifier, its coverage, the kicked atoms or the angle.", "method": "Born–Oppenheimer molecular dynamics in plane-wave PAW DFT, with r²SCAN in VASP, a cutoff of 400 eV and no dipole correction. It has Γ alone, Gaussian smearing of 0.08 eV, whose free energy it follows, and the PAW files F, Ga_d, H, In_d, O and Zn.", "search": "The kicked atoms are given one common velocity, and the rest start still, at 0 K. Velocity Verlet moves them on VASP's forces, with no thermostat and a time step that keeps each move under about 0.1 Å. As bonds stretch, the electrons are solved again from spin-polarised starts, and a lower state is taken. A trial near the threshold then goes back to about where that state became the lower. The energy that it still gains is added to the outward motion of the kicked atoms and their ligands. A trial ends once the leading atom has turned back, or has come clear, with whatever it carries, by 2.5 Å more than the covalent radii's sum and at least 4 Å, or by 0.8 Å less once it's over the whole slab and pulled by under 0.2 eV/Å. One that does neither in 1.6 ps or 700 steps, or that nears the slab's next image, counts as not leaving. One that is clear counts as leaving if it has energy to spare. That is its kinetic energy along the normal, less the binding that remains and the numerical drift of the total energy, of which a hot molecule, or one with atoms that weren't kicked, is charged only its rise's share. The binding comes from the slab and the fragment calculated apart, each neutral and as it stands. Kicks are tried until one that takes it off and one that doesn't lie within 6%. That assumes that a stronger kick never does less, which can fail where the atom runs into others or can take them with it. Where that seemed likely, a weaker kick was tried too.", "limits": "This is one site and one direction, and counts only the first flight. What leaves is taken to be neutral, and the electrons stay in their lowest state that was found. Their total spin is free to change, which a real flight may be too quick for, and would then cost more. There are no vibrations, which would spread the threshold, and no spin–orbit coupling, which would lower it for a heavy open-shell atom. It isn't the ion energy at which sputtering begins, since an ion passes on only part of its energy, and that has to be turned outwards.", "check_against_measurements": "Three thresholds in r²SCAN were checked against electron-beam damage. A threshold's largest part is the energy to free an atom, which was checked by 24 elements' cohesive energies, without zero-point or spin–orbit terms. In r²SCAN those are a mean of 0.36 eV (6%) off, and the differences between elements 0.51 eV (25%), of which 94% have the right sign. The three thresholds meet the marks that were set beforehand, and those differences miss theirs, of 20%. Neither check has a surface of this sort, so it's unchecked.", "slab": "Ga₁₂In₁₂Zn₁₂F₇H₁₃O₅₁, over 116 Å². The slab was cut from a glass that the learned potential PET-MAD-S 1.6 quenched from the melt, and that r²SCAN+rVV10 relaxed to zero stress. Its lower part is held, and carries three split water molecules. That potential placed the water, and annealed the slab, and r²SCAN+rVV10 then chose among several forms. Of the surface before its modification: This is one patch of 1.2 nm² of one glass, whose sites differ from each other and from other patches'. The modified layer is the lowest, in r²SCAN+rVV10 in our DFT code, of those that learned potentials proposed after 10,129 trial structures. A plasma leaves a layer that is less ordered, and often thicker. Its lattice is r²SCAN+rVV10's, from our DFT code. Its free atoms were relaxed in r²SCAN in VASP, to a largest force of 0.04 eV/Å.", "threshold_in_r²SCAN": {"eV": 9.11, "between_eV": [8.939, 9.431], "found": "where the spare energy vanishes, by interpolation", "the_In_leaves_just_above_it_as": "InF₂(OH)"}, "the_kicked_atoms": {"about": "In r²SCAN, before the kick. Bonds are judged by distance, up to 1.25 times the covalent radii's sum, but none is counted between a compound's cations, and only one for an H on a non-metal. Bader's charges scatter by about 0.1 e between like atoms.", "kicked_mass_Da": 114.8, "depth_of_the_In_under_the_highest_atom_Å": 1.88, "bonds_to_the_rest_Å": {"In–O": [2.09, 2.15, 2.17], "In–F": [2.09, 2.12, 2.28]}, "in_the_way": "Going straight, a kicked In would pass 1.50 Å from F 90. They're 2.12 Å apart at rest, and their covalent radii sum to 1.99. That atom is carried off too.", "Bader_charges_e": {"the_kicked_In": 2.06, "mean_of_the_atoms_that_hold_it": {"F": -0.78, "O": -1.27}}, "the_slab's_gap_on_these_k_points_eV": 2.27}, "frozen_removal_energy": {"about": "The energy to take the kicked atoms far away with every atom frozen, theirs and the slab's, as single points on the r²SCAN structure. The slab and the free atoms are each neutral, and each the lowest that a few starting spins led to. The other methods start from r²SCAN's electronic states, and only rVV10 has long-range dispersion. Nothing relaxes, so it's more than a desorption energy.", "eV": {"r²SCAN": 13.77, "r²SCAN+rVV10": 14.04, "PBEsol": 13.17, "RPBE": 11.27, "HSE06": 14.31}, "the_methods": "agree that it costs energy", "spread_eV": 3.04, "spread_%_of_r²SCAN's": 22.1, "moments_in_r²SCAN_μB": {"free In": 1, "the slab that is left": 2.99}}, "trials_in_r²SCAN": [{"kick_eV": 7.598, "outcome": "the In turned back", "after_fs": 258, "steps_calculated": 172, "highest_rise_Å": 2.36, "drift_of_the_total_energy_%_of_the_kick": 3.6}, {"kick_eV": 8.939, "outcome": "InF₂(OH) comes clear, but would fall back", "after_fs": 369, "steps_calculated": 249, "highest_rise_Å": 3.91, "binding_that_remains_eV": 0.29, "spare_eV": -0.2, "drift_of_the_total_energy_%_of_the_kick": 5.5}, {"kick_eV": 9.431, "outcome": "InF₂(OH) leaves", "after_fs": 310, "steps_calculated": 207, "highest_rise_Å": 4.35, "binding_that_remains_eV": 0.06, "spare_eV": 0.36, "drift_of_the_total_energy_%_of_the_kick": 4.7}, {"kick_eV": 10.48, "outcome": "InF₂(OH) leaves", "after_fs": 285, "steps_calculated": 190, "highest_rise_Å": 5.03, "binding_that_remains_eV": -0.03, "spare_eV": 1.19, "drift_of_the_total_energy_%_of_the_kick": 4.1}, {"kick_eV": 12.59, "outcome": "InF₂(OH) leaves", "after_fs": 193, "steps_calculated": 129, "highest_rise_Å": 4.32, "kinetic_energy_along_the_normal_eV": 2.89, "binding_that_remains_eV": 0.12, "spare_eV": 2.62, "drift_of_the_total_energy_%_of_the_kick": 3.2}, {"kick_eV": 19.58, "outcome": "InF₂ leaves", "after_fs": 154, "steps_calculated": 105, "highest_rise_Å": 5.86, "kinetic_energy_along_the_normal_eV": 7.44, "binding_that_remains_eV": 0.08, "spare_eV": 7.32, "gained_by_changes_of_spin_state_eV": 0.01, "drift_of_the_total_energy_%_of_the_kick": 0.3}], "the_slowest_flight_that_left": {"about": "In r²SCAN, after the kick of 9.431 eV. The rise, the kinetic energy and the pull are along the normal, for the centre of mass of the kicked atoms with any ligands that hung on them, less any that have broken away. Their moment is that within the PAW spheres, which hold only part of it.", "columns": ["fs", "rise_Å", "kinetic_energy_eV", "the_cell's_potential_energy_eV", "pull_back_eV_per_Å", "moment_μB"], "rows": [[13.3, 0.51, 7.82, 5.51, 0.0], [28.3, 1.01, 5.31, 2.34, 4.22, 0.0], [47.8, 1.53, 3.29, 4.34, 3.46, 0.0], [71.8, 2.02, 2.08, 4.9, 2.1, 0.0], [109.3, 2.51, 0.49, 5.93, 0.88, 0.0], [175.3, 3.01, 0.54, 6.49, -3.05, 0.0], [217.3, 3.51, 1.1, 6.87, 1.05, 0.0], [262.3, 4.01, 0.56, 6.4, -1.24, 0.0]], "hardest_pull_eV_per_Å": 5.67, "at_a_rise_of_Å": 0.57, "as_InF₂(OH)_comes_clear": {"angle_from_the_normal_deg": 28, "kinetic_energy_of_its_sideways_motion_eV": 0.16, "kinetic_energy_of_its_rotation_and_vibration_eV": 1.16, "kinetic_energy_of_the_slab_eV": 1.41, "largest_move_of_an_atom_of_the_slab_Å": 2.07}}, "least_energy_of_a_particle_that_could_give_the_kick": {"about": "By the kinematics of one elastic head-on collision, from the r²SCAN threshold. They hold only for one direct hit from behind the atom, as by an electron that has crossed a thin foil, and aren't thresholds for a plasma's ions.", "an_ion_eV": {"He": 70.0, "Ne": 17.9, "Ar": 11.9, "Kr": 9.34, "Xe": 9.16}, "an_electron_keV": 354.0}, "tests_of_the_method": {"The frozen removal energy in r²SCAN on a shifted 2×2 mesh": {"eV": 13.79, "difference_eV": 0.02, "difference_%": 0.2}}, "structure": {"about": "In Å, with atoms counted from 0.", "cell": [[10.829, 0.0, 0.0], [0.318, 10.751, 0.0], [0.0, 0.0, 26.1]], "symbols": ["O", "O", "Zn", "Zn", "O", "In", "In", "O", "O", "O", "Zn", "O", "O", "In", "Ga", "Ga", "O", "O", "O", "O", "O", "Zn", "O", "In", "In", "O", "O", "O", "O", "In", "O", "In", "Zn", "O", "Ga", "Zn", "In", "O", "Zn", "O", "O", "H", "H", "O", "H", "H", "O", "H", "H", "In", "O", "O", "O", "O", "Ga", "O", "O", "Zn", "O", "O", "Ga", "O", "O", "O", "O", "Ga", "Ga", "In", "Zn", "O", "Zn", "In", "In", "Ga", "O", "O", "O", "Zn", "O", "O", "O", "O", "H", "H", "H", "F", "F", "H", "F", "H", "F", "O", "O", "Ga", "Zn", "O", "O", "O", "Ga", "Ga", "Ga", "H", "F", "F", "O", "F", "H"], "positions": [[8.868, 9.608, 3.05], [4.489, 2.702, 5.114], [3.717, 7.121, 3.902], [6.086, 3.032, 4.03], [6.423, 4.947, 3.963], [3.377, 4.463, 5.578], [2.622, 1.39, 5.402], [1.716, 3.176, 5.243], [3.888, 10.652, 4.162], [0.259, 7.92, 5.051], [0.766, 6.134, 4.088], [2.601, 5.678, 4.016], [10.501, 5.272, 5.447], [7.698, 0.346, 4.124], [4.83, 9.322, 5.173], [9.493, 8.29, 4.071], [5.386, 7.717, 4.442], [3.435, 8.628, 6.243], [8.09, 4.944, 6.619], [6.345, 10.305, 5.376], [8.415, 7.617, 5.45], [1.709, 9.127, 5.236], [9.246, 10.39, 5.787], [6.727, 6.307, 5.645], [10.23, 7.105, 6.838], [7.258, 2.042, 5.269], [2.184, 5.177, 7.183], [3.678, 0.929, 7.12], [9.913, 2.411, 6.734], [0.573, 3.853, 6.89], [4.987, 5.459, 6.582], [7.68, 9.351, 6.783], [4.381, 7.154, 7.381], [0.994, 0.127, 5.881], [10.218, 0.599, 6.681], [8.079, 2.971, 6.749], [5.629, 1.426, 6.6], [6.286, 7.765, 7.385], [2.419, 8.978, 7.968], [6.467, 2.804, 7.964], [10.09, 6.826, 2.95], [9.985, 6.903, 2.0], [9.552, 5.044, 5.396], [6.706, 1.677, 2.732], [6.159, 1.301, 2.038], [6.772, 5.285, 3.134], [2.513, 8.651, 3.381], [1.832, 8.44, 2.737], [3.297, 10.146, 3.561], [2.275, 5.557, 9.243], [0.593, 8.456, 7.843], [3.23, 7.406, 8.866], [10.457, 5.487, 8.203], [7.173, 5.72, 9.244], [10.265, 9.221, 9.065], [8.78, 8.242, 8.35], [6.556, 0.075, 8.056], [5.688, 4.583, 8.281], [2.764, 10.293, 9.371], [1.361, 2.286, 8.372], [2.874, 1.252, 8.757], [9.911, 0.207, 8.438], [4.194, 4.731, 9.57], [4.259, 1.774, 9.873], [8.831, 3.416, 9.436], [8.703, 5.023, 8.474], [7.124, 7.612, 9.231], [6.502, 1.268, 9.729], [3.881, 8.677, 10.221], [2.626, 8.703, 11.716], [9.613, 1.201, 12.447], [1.569, 2.658, 12.314], [10.346, 1.994, 9.411], [4.572, 3.377, 10.719], [0.311, 1.395, 11.214], [6.455, 10.808, 11.539], [1.46, 6.469, 11.01], [1.699, 10.377, 11.11], [3.514, 3.57, 12.275], [6.384, 3.068, 10.917], [5.719, 8.319, 10.235], [0.769, 4.502, 13.136], [5.621, 11.105, 11.942], [1.829, 7.357, 11.32], [3.25, 8.809, 12.461], [1.222, 3.987, 10.494], [2.639, 0.864, 12.272], [3.454, 4.494, 12.556], [8.498, 1.038, 10.59], [0.135, 4.184, 13.8], [0.242, 1.969, 13.815], [8.088, 8.121, 11.036], [9.968, 7.076, 12.997], [7.977, 3.972, 11.103], [-1.028, 8.836, 12.162], [8.985, -0.401, 13.232], [9.226, 5.395, 11.187], [10.894, 9.329, 10.734], [8.251, 6.679, 12.278], [6.48, 8.946, 11.839], [10.876, 5.788, 11.972], [8.999, -0.49, 14.19], [7.019, 5.247, 12.405], [8.789, 2.996, 12.492], [7.157, 7.862, 13.345], [4.917, 9.039, 12.863], [6.426, 7.565, 13.902]], "held_atoms": [0, 1, 2, 3, 4, 5, 6, 7, 8, 9, 10, 11, 12, 13, 14, 15, 16, 17, 18, 19, 20, 21, 22, 23, 24, 25, 26, 27, 28, 29, 30, 31, 32, 33, 34, 35, 36, 37, 38, 39, 40, 41, 42, 43, 44, 45, 46, 47, 48], "kicked_atoms": [71], "direction_of_the_kick": [0, 0, 1], "moves_of_over_0.2_Å_by_the_end_of_the_trial_at_9.431_eV": {"In 49": [0.28, -0.02, -0.08], "O 59": [0.13, 0.22, 0.27], "O 61": [0.25, -0.01, 0.01], "O 62": [0.04, -0.21, 0.01], "O 63": [0.09, -0.26, -0.05], "Zn 70": [-0.3, -0.54, -0.34], "In 71": [0.5, 0.45, 4.35], "In 72": [0.15, -0.1, 0.17], "Ga 73": [-0.05, -0.3, 0.01], "O 74": [-0.02, -0.4, 0.23], "O 75": [0.43, -0.04, 0.26], "O 76": [-0.24, -0.25, -0.41], "Zn 77": [-0.16, -0.24, -0.1], "O 78": [0.12, -0.55, 0.04], "O 80": [0.2, 0.31, -0.08], "O 81": [0.68, -2.62, 1.95], "H 82": [0.71, 0.13, 0.51], "H 83": [-0.74, -0.15, -0.79], "F 85": [-0.74, -0.15, 0.99], "F 86": [1.16, 1.61, 4.63], "H 87": [-0.68, -1.92, -0.35], "F 88": [0.03, -0.28, -0.25], "H 89": [0.42, -2.66, 1.42], "F 90": [0.47, 2.31, 4.0], "O 91": [0.04, -0.17, 0.13], "O 92": [0.15, -0.42, -0.1], "Ga 93": [0.01, -0.21, -0.03], "Zn 94": [0.25, -0.39, 0.08], "O 95": [0.23, -0.46, 0.01], "O 96": [-0.33, -0.01, -0.17], "O 97": [0.06, -0.53, -0.15], "Ga 98": [-0.12, -0.17, 0.19], "Ga 100": [-0.19, -0.33, -0.37], "H 101": [-0.3, -0.44, -0.13], "F 102": [0.13, -0.23, 0.4], "F 103": [0.08, -0.34, -0.2], "O 104": [0.1, -0.03, 0.2], "F 105": [0.12, -0.23, -0.06]}}, "run_times": ["r²SCAN relaxation in VASP (107 atoms): 946 s on 32 vCPUs (Intel Xeon).", "single point in VASP (r²SCAN), 9 runs (102 to 107 atoms): 107 to 1,988 s each on 32 vCPUs (AMD EPYC, Intel Xeon).", "single points of a free atom or molecule in VASP, in several spin states (r²SCAN), 6 runs (1 to 5 atoms): 41 to 260 s each on 16 vCPUs (AMD EPYC, Intel Xeon).", "a leg of a r²SCAN trajectory in VASP, 20 runs (107 atoms): 485 to 5,676 s each on 32 vCPUs (AMD EPYC, Intel Xeon).", "single points in VASP (r²SCAN, r²SCAN+rVV10, PBEsol, RPBE), 2 runs (106 to 107 atoms): 184 to 1,040 s each on 32 vCPUs (Intel Xeon).", "single points of a free atom or molecule in VASP, in several spin states (r²SCAN, r²SCAN+rVV10, PBEsol, RPBE) (1 atoms): 55 s on 16 vCPUs (AMD EPYC).", "r²SCAN single point in VASP, with Bader's charges by critic2 (107 atoms): 149 s on 32 vCPUs (AMD EPYC).", "single points in VASP (r²SCAN, HSE06), 2 runs (106 to 107 atoms): 709 to 3,618 s each on 32 vCPUs (AMD EPYC).", "single points of a free atom or molecule in VASP, in several spin states (r²SCAN, HSE06) (1 atoms): 49 s on 16 vCPUs (Intel Xeon)."]}